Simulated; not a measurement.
{"formula": "MgZn2O3", "space_group": "Imm2", "property": "point defect", "of": {"defect": "Cr on Mg's site"}, "method": {"name": "r²SCAN supercell at one k-point, searched from several starting structures in PBEsol, corrected for its size, and set against HSE06's band edges", "program": "VASP 6.6.1, with our DFT code for the band edges and the permittivity, and pydefect 0.10.1 for the correction", "known_error": "Twenty-nine levels of Ti to Cu, nearly all in tetrahedral semiconductors, were 0.2 eV from measured ones on average, but both in gaps of over 3.5 eV were 0.8 too high; formation energies were 0.5 eV off for Schottky and Frenkel pairs, nearly all in halides, and a like calculation of neutral oxygen vacancies was 0.8 eV off."}, "notes": ["Charges from +4 to 0 were calculated, in a supercell of 54 atoms whose images lie 9.6 Å apart. There, at one mean-value k-point, away from Γ, VASP relaxed 33 defect structures with PBEsol, and then, with r²SCAN, the best at each charge that the defect held. A relaxation stops, often at its first step in the second functional, once it is predicted to gain under 4 meV more in the first or 8 meV in the second, and that gain is counted. One that runs out of steps may have up to 50 meV left. The size correction (after Kumagai and Oba) uses a static permittivity of 7.5 to 7.8 by axis.", "The remaining notes are on the crystal's structure and ground state.", "The gap of an oxide of Zn, Cd, In or tetravalent Sn in r²SCAN is often half the real one."], "caution": "Some of these results are doubtful; see the notes after them.", "values": {"host_band_gap_eV": 3.21, "stable_charges": [2, 1, 0], "further_charges_may_be_stable": true, "transition_levels": [{"charges": "+2/+1", "above_valence_band_eV": 1.89, "below_conduction_band_eV": 1.31}, {"charges": "+1/0", "above_valence_band_eV": 3.19, "below_conduction_band_eV": 0.01}], "formation_energy_with_fermi_level_at_valence_band_top_eV": {"+3": -2.87, "+2": -3.08, "+1": -1.19, "0": 2.0}, "formation_energy_with_fermi_level_in_mid_gap_eV": 0.12, "growth_for_these_energies": {"favours_the_defect": "most", "chemical_potentials_from_elements_at_0_K_eV": {"Cr": -1.43, "Mg": -2.67}, "in_equilibrium_with": ["the phases into which the crystal would decompose, in its place", "elemental Zn", "solid MgO from the Materials Project", "solid ZnO from the Materials Project", "solid ZnCr₂O₄ from the Materials Project"]}, "unpaired_electrons": {"+2": 2, "+1": 3, "0": 4}, "capture_of_a_carrier": {"charge_before": 1, "captures": "hole", "zero_phonon_line_eV": 1.89, "relaxation_energy_eV": 1.18, "mean_phonon_energy_meV": 65, "huang_rhys_factor": 18.1, "classical_barrier_to_nonradiative_capture_eV": 0.11, "emission_peak_if_radiative_eV": 0.71, "emission_width_at_300_K_eV": 0.71}}, "structure": {"cell": {"a": 3.231, "b": 9.662, "c": 4.536}, "sites": [["Mg", "2a", 0, 0, 0], ["Zn", "4d", 0, 0.3333, 0.9961], ["O", "2b", 0, 0.5, 0.7443], ["O", "4d", 0, 0.1656, 0.7481]], "relaxed_in": "r²SCAN", "starting_structure": "a calculated one from the Alexandria database"}, "ground_state": {"method": "r²SCAN", "program": "our DFT code", "energy_above_hull_meV_per_atom": 47, "magnetic_order": "none"}, "notes_on_the_results": {"notes": ["Aligned by the mean electrostatic potential, HSE06's valence-band top lies 0.91 eV below r²SCAN's, and its conduction-band bottom 0.31 eV above r²SCAN's, whose gap is 1.98 eV with the supercell's settings. Unless it is said below, a deep level stays put while those edges move, so its depth changes by that edge's shift.", "At a charge of +2, with two unpaired electrons and 96% of the atoms' spin on one Cr, it has 4 O at 1.80 Å, where Mg had 4 O at 1.96 Å. At a charge of +1, with three unpaired electrons and 96% of the atoms' spin on one Cr, it has 4 O at 1.90 to 1.94 Å, where Mg had 4 O at 1.96 Å. At a charge of 0, with four unpaired electrons and 94% of the atoms' spin on one Cr, it has 4 O at 1.95 to 2.09 Å, where Mg had 4 O at 1.96 Å.", "These energies put the crystal 47 meV per atom above its competing phases of other formulas, so it is taken as level with them, which narrows the chemical potentials' range or fixes them.", "At a charge of +1 the defect can capture a hole from the valence-band top, which frees 1.89 eV. The atoms then move, by 2.1 amu^½ Å in mass-weighted distance, and give 1.18 eV to phonons, so the emission peaks at 0.71 eV. Of that relaxation, 0.32 eV is the correction for the cell's size, mostly for the ions' polarisation beyond it. The motion and its forces are only those within the cell. By the forces that set off that motion, the phonons' mean energy is 65 meV, and so the Huang–Rhys factor is 18. That makes the band 0.65 eV wide at half its height in the cold, and 0.71 eV at 300 K. The two states' parabolas cross 0.11 eV up, which is the classical barrier to capture without light. Any error in HSE06's gap passes into these energies. Stiff modes rule the phonons' mean energy, so the Huang–Rhys factor is a lower bound. This isn't the light of a transition within Cr's own d or f shells, which wasn't calculated. In our tests in GaN, this method's emission peaks were 0.15 to 0.9 eV too low.", "At a charge of +2 and 0 at least one starting structure didn't settle, or rearranged the whole cell, and is left out. Where Cr has a partly filled d or f shell, its levels are less sure, since r²SCAN misplaces such a shell. At a charge of +4 a state with two unpaired electrons lay lowest in PBEsol, but had some of its charge in a band. So the one that was kept, with no unpaired electrons, may be an excited state, and that charge more stable than it seems. No run was made at a negative charge, since the search stops where PBEsol shows no level of the defect's own for more electrons, so such a state isn't ruled out.", "With the Fermi level at the valence-band top, the formation energy is −2.02 eV at a charge of +4. By these runs that charge is never stable, and in a larger cell the defect may not keep it.", "O₂ is taken as no richer than at 1000 K and 1 bar, and all else is at 0 K. With the Fermi level less than 1.54 eV above the valence-band top its energy is below zero, so it would form until it had pushed the Fermi level back.", "The size correction reaches 2.9 eV, so the energy at a charge of +3 is less sure. The level (+1/0) lies inside r²SCAN's own conduction band, and would leave the gap if it moved with that edge to HSE06's. Only the nearest neighbours are listed, so longer bonds may be left out. HSE06 often makes so wide a gap too narrow, by a few tenths of an eV or, in the widest, by over 2 eV, so levels may lie further from one edge or both than is given, and one just inside the true gap may be missed. The edges' error also passes into the formation energies of charged states, and of those with a shallow or localised carrier."]}, "run_times": {"this_property": ["Our DFT code, r²SCAN single point (6 atoms, 128 k-points): 6 s on 4 vCPUs (AMD EPYC).", "Our DFT code, HSE06 single point with band energies (6 atoms, 135 k-points, bands at 1 k-point): 20 s on 16 vCPUs (AMD EPYC).", "Our DFT code, r²SCAN single point with band energies (6 atoms, 243 k-points, bands at 4 k-points): 9 s on 4 vCPUs (AMD EPYC).", "Our DFT code, r²SCAN DFPT Γ-point phonons, permittivity and Born charges with their ground state (6 atoms, 192 k-points, further k-points of its own for the field's response): 48 s on 4 vCPUs (Intel Xeon 6975P-C).", "pydefect, finite-size charge corrections, 27 runs: 2 to 3 s each on 4 vCPUs, summing to 62 s.", "Its runs, timed or not, include those on the perfect crystal, and any on an element, but not those behind its hull of competing phases."]}}